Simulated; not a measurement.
{"formula": "Y3Co2Ag", "space_group": "P4/mmm", "property": "magnetocrystalline anisotropy and orbital moments", "method": {"name": "r²SCAN with spin–orbit coupling, in the projected form, by second variation, summed by tetrahedra", "program": "dft", "known_error": "On 20 ferromagnetic metals in our tests, given their measured structures and orders, it had the measured easy direction for 16 and the anisotropy constant within a factor of two for 10, but another order can reverse its sign. r²SCAN has no unique form for spins that can tilt. On 60 random magnets with small cells, in the DFT code but with smearing, older PAW data and coarser k-meshes, the spin–orbit part in its multicollinear form, which we trust less, differed from the projected form's by a median of 21%, and had the other sign for 6. In the projected form, second variation came within 10% of self-consistent runs for 56 of the 58 of those that had both."}, "notes": ["The anisotropy is for 0 K, and includes the dipolar energy. We haven't tested the orbital moments against measurements.", "An element's sites are numbered as they come in the structure.", "The remaining notes are on the crystal's structure and ground state.", "r²SCAN can give a metal moments that are too large, or that the real one lacks, and can choose the wrong order."], "structure": {"cell": {"a": 3.429, "c": 10.695}, "sites": [["Y", "1a", 0, 0, 0], ["Y", "2g", 0, 0, 0.3123], ["Co", "2h", 0.5, 0.5, 0.1621], ["Ag", "1d", 0.5, 0.5, 0.5]], "relaxed_in": "r²SCAN", "starting_structure": "a calculated one from the Alexandria database"}, "values": {"anisotropy_constant_MJ_per_m3": -0.16, "anisotropy_energy_meV_per_magnetic_atom": -0.063, "easy_plane_at_right_angles_to": "c", "direction_is_clear_of_the_k_point_error": true, "orbital_moments_μB": {"spins along c": {"Y1": -0.011, "Y2": -0.008, "Co": 0.056}, "spins along a": {"Y1": -0.01, "Y2": -0.006, "Co": 0.058}}}, "ground_state": {"method": "r²SCAN", "program": "dft", "energy_above_hull_meV_per_atom": 0, "magnetic_order": "antiferromagnetic"}, "notes_on_the_results": {"notes": ["In the calculated order, spins are parallel out to 6.86 Å, and opposed in all of the Co–Co pairs at 7.23 Å and in none at 7.67 Å. The real crystal's pattern can be another.", "Spin–orbit coupling is added to the collinear state by second variation. In r²SCAN the spin moments within atomic spheres are Y1 ±0.28, Y2 ±0.20, Co ±1.47 μB.", "The spins lie in the plane at right angles to c. Along c they cost 0.063 meV per magnetic atom more, so K = −0.161 MJ/m³, to within about 0.005 from the k-points and how they are summed.", "In meV per magnetic atom, the energy along a less that along c is made of −0.054 from spin–orbit coupling in second variation with smearing, −0.004 from removing the smearing and −0.005 from the dipolar fields between the atoms (without a sample's shape). Half the change in each element's spin–orbit energy is Y −0.028, Co −0.019, Ag −0.006. That splits what two elements cause together equally between them, and would add up to the first part if second order were exact.", "Orbital moments are means over a site's atoms, projected on orthogonalised (Löwdin) atomic orbitals, in second variation, and positive where parallel to the atom's spin.", "The dipolar part is summed over the spin density of the run without spin–orbit coupling. It leaves out each atom's field on itself, taking an atom to be all the points that lie nearest to it.", "In its projected form, r²SCAN sees the spin density only along the direction that is being tested, so a tilt of the spins away from that direction has no exchange field.", "The finest k-mesh has 1,296 points. The directions' energies are summed on it by tetrahedra, which have no smearing but converge more slowly with the k-mesh. The density, the spin and orbital moments and the elements' shares have a Gaussian smearing of 0.1 eV. The PAW data and the cutoff, of 561 eV, are the defaults of the DFT code."]}, "run_times": {"this_property": ["r²SCAN single point (12 atoms, 162 k-points, spin-polarised): 38 s on 4 vCPUs (Intel Xeon).", "NumPy and SciPy, dipolar sum over the spin density: 10 s on 4 vCPUs (Intel Xeon).", "r²SCAN single point with force-theorem magnetic anisotropy, continued from the converged state, 2 runs (12 atoms, 162 k-points, spin-polarised): 2.2 min and 6.4 min (1,296-point k-mesh for the non-self-consistent bands) on 4 vCPUs (Intel Xeon).", "Together these used 38 vCPU-minutes."]}}